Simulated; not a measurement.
{"formula": "Mg2Al4Si5O18", "space_group": "P1", "property": "band gap", "method": {"name": "HSE06, without phonons or spin–orbit coupling, but for the values that name the coupling", "program": "dft"}, "structure": {"cell": {"a": 9.38, "b": 9.708, "c": 9.777, "alpha": 60.63, "beta": 89.94, "gamma": 89.95}, "sites": [["Mg", "1a", 0, 0, 0], ["Mg", "1a", 0.0002, 0.3357, 0.3388], ["Mg", "1a", 0.5022, 0.0008, 0.9989], ["Mg", "1a", 0.5029, 0.3334, 0.3428], ["Al", "1a", 0.0004, 0.1669, 0.1687], ["Al", "1a", 0.251, 0.4118, 0.5607], ["Al", "1a", 0.5017, 0.1668, 0.1694], ["Al", "1a", 0.5009, 0.1708, 0.6641], ["Al", "1a", 0.502, 0.6676, 0.17], ["Al", "1a", 0.7507, 0.0311, 0.5618], ["Al", "1a", 0.7501, 0.5553, 0.4062], ["Al", "1a", 0.9988, 0.6671, 0.1715], ["Si", "1a", -0.0001, 0.1702, 0.6653], ["Si", "1a", 0.2489, 0.5667, 0.0362], ["Si", "1a", 0.2494, 0.784, 0.2847], ["Si", "1a", 0.2507, 0.0452, 0.3986], ["Si", "1a", 0.2514, 0.2964, 0.9356], ["Si", "1a", 0.25, 0.936, 0.7678], ["Si", "1a", 0.7505, 0.2921, 0.7792], ["Si", "1a", 0.751, 0.7699, 0.9358], ["Si", "1a", 0.7523, 0.3966, 0.0483], ["Si", "1a", 0.753, 0.9371, 0.2823], ["O", "1a", 0.0957, 0.3163, 0.5451], ["O", "1a", 0.1037, 0.022, 0.7906], ["O", "1a", 0.1091, 0.1539, 0.3224], ["O", "1a", 0.1104, 0.1849, 0.0151], ["O", "1a", 0.1102, 0.8156, 0.1714], ["O", "1a", 0.1107, 0.5348, 0.147], ["O", "1a", 0.2408, 0.7489, 0.8893], ["O", "1a", 0.2432, 0.6081, 0.4241], ["O", "1a", 0.2481, 0.439, 0.9769], ["O", "1a", 0.2483, 0.9085, 0.3504], ["O", "1a", 0.2498, 0.9716, 0.5878], ["O", "1a", 0.2538, 0.3673, 0.7528], ["O", "1a", 0.3884, 0.014, 0.803], ["O", "1a", 0.3914, 0.1849, 0.0169], ["O", "1a", 0.3917, 0.5406, 0.1377], ["O", "1a", 0.3917, 0.8132, 0.1767], ["O", "1a", 0.3922, 0.1521, 0.3222], ["O", "1a", 0.3908, 0.3163, 0.5284], ["O", "1a", 0.6, 0.5248, 0.3205], ["O", "1a", 0.6071, 0.1545, 0.5291], ["O", "1a", 0.6087, 0.322, 0.1518], ["O", "1a", 0.6096, 0.0179, 0.1746], ["O", "1a", 0.6099, 0.8033, 0.0143], ["O", "1a", 0.6122, 0.1776, 0.8103], ["O", "1a", 0.7505, 0.4359, 0.6076], ["O", "1a", 0.7505, 0.8789, 0.752], ["O", "1a", 0.7526, 0.5843, 0.9802], ["O", "1a", 0.7543, 0.7541, 0.3438], ["O", "1a", 0.7589, 0.3458, 0.912], ["O", "1a", 0.7618, 0.9841, 0.416], ["O", "1a", 0.8914, 0.0219, 0.1662], ["O", "1a", 0.8932, 0.3202, 0.1572], ["O", "1a", 0.8933, 0.8037, 0.0131], ["O", "1a", 0.8986, 0.1831, 0.7983], ["O", "1a", 0.9005, 0.5224, 0.3214], ["O", "1a", 0.9061, 0.1434, 0.5438]], "relaxed_in": "r²SCAN", "starting_structure": "a calculated one from the Alexandria database"}, "values": {"band_gap_eV": 6.27, "gap_type": "direct", "valence_top_at": "Γ", "conduction_bottom_at": "Γ", "least_direct_gap_eV": 6.27, "band_gap_with_spin_orbit_eV": 6.27}, "ground_state": {"method": "r²SCAN", "program": "dft", "energy_above_hull_meV_per_atom": 23, "band_gap_eV": 5.18, "magnetic_order": "none"}, "notes_on_the_results": {"notes": ["Spin–orbit coupling doesn't change the gap in r²SCAN on this structure, and so is taken not to change HSE06's.", "The remaining notes are on the crystal's structure and ground state.", "Another structure of this formula, one from the Materials Project in space group Cccm, lies 23 meV per atom below the crystal."], "on_the_method": {"known_error": "In our tests on 19 crystals other than halides to which it gave over 6 eV, HSE06 missed the measured gap, mostly an edge of absorption, by 0.65 eV on average, and was usually too narrow."}}, "run_times": {"this_property": ["HSE06 single point with band energies (58 atoms, 8 k-points, bands at 5 k-points): 2.4 min on 32 vCPUs (Intel Xeon).", "r²SCAN+SOC single point with band energies (58 atoms, 3×3×3 k-mesh, with a search for the band edges over many further k-points): 3.3 min on 16 vCPUs (AMD EPYC).", "Together these used 2.2 vCPU-hours.", "Of these, the runs added for a study of the band edges with spin–orbit coupling (methods run: r²SCAN+SOC) used 53 vCPU-minutes.", "A calculation may also rest on runs that weren't added for it."]}}